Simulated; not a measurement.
{"formula": "Hg2(CN2)Cl2", "space_group": "P2_1/c", "property": "relaxed structure and formation energy", "method": {"name": "r²SCAN", "program": "dft", "known_error": "On compounds other than oxides and halides in our tests, it missed measured formation enthalpies by 0.06 eV per atom and volumes by 1.6% on average. Its competing phases and elements may have used any of our builds. Put on one zero, their energies agreed within 0.13 meV per atom in nine of ten, but about one magnetic run in fifty ended in another state."}, "notes": ["A learned potential took the relaxation's first steps, and DFT finished it. No distortion of lower symmetry was looked for, except any that an order of spins or orbitals brings, so the crystal may be unstable against one.", "The values with spin–orbit coupling rest on a further run, with no atom moved. All the others leave it out.", "The hull is built from a list of measured and predicted phases of these elements, in the same method. Most of those were relaxed by a learned potential and then loosely by DFT, which in a few left the potential's cell as it was.", "A label such as Hg1 counts that element's sites, in the structure's order.", "Our list of phases has no other structure of this formula, so none was compared.", "The gap in r²SCAN is typically 20 to 30% too narrow, by our tests."], "values": {"formation_energy_eV_per_atom": -0.114, "energy_above_hull_meV_per_atom": 296, "cohesive_energy_eV_per_atom": 3.07, "band_gap_eV": 2.24, "gap_is_direct": true, "least_direct_gap_eV": 2.24, "density_g_per_cm3": 5.96, "volume_Å3_per_atom": 20.38, "magnetic_order": "none", "formation_energy_with_spin_orbit_eV_per_atom": -0.113, "band_gap_with_spin_orbit_eV": 2.24, "least_direct_gap_with_spin_orbit_eV": 2.24, "dimensions_of_bonding": 3, "is_polar": false, "nearest_neighbours_Å": {"C–N": 1.2, "Hg–N": 2.06, "Hg–Cl": 2.37}, "neighbours": {"Hg1 and Hg3": "2 N at 2.06 to 2.09 Å (171 to 180° apart) and 4 Cl at 2.99 to 3.13 Å [more N from 3.13 Å]", "Hg2": "6 Cl (2 at 2.37, 2 at 3.00 and 2 at 3.07 Å, the nearest two 180° apart)", "C": "2 N at 1.20 and 1.25 Å (175° apart)", "N1": "1 C at 1.25 Å and 2 Hg at 2.09 Å", "N2": "1 C at 1.20 Å and 1 Hg at 2.06 Å (C–N–Hg 125°)", "Cl1": "5 Hg at 2.99 to 3.09 Å", "Cl2": "4 Hg (1 at 2.37 and 3 at 3.09 to 3.13 Å)"}, "shortest_distances_of_other_pairs_Å": {"Hg–C": 2.84, "Hg–Hg": 3.65}, "lowest_mixture_of_other_formulas": [{"formula": "HgCl", "space_group": "I4/mmm", "share_of_atoms": 0.571, "formation_energy_eV_per_atom": -0.711, "structure_is_from": "the Materials Project"}, {"formula": "N2", "space_group": "Pa-3", "share_of_atoms": 0.286, "formation_energy_eV_per_atom": -0.016, "structure_is_from": "the Materials Project"}, {"formula": "C", "share_of_atoms": 0.143}], "energy_above_that_mixture_meV_per_atom": 296}, "measured": ["Measured at an unlisted temperature: a = 8.067 Å, b = 9.070 Å, c = 7.880 Å and β = 106.45° (Zeitschrift für Naturforschung B 57, 1108, 2002; COD 7222500). The relaxed volume is 3.2% larger. In the measured cell, the relaxed fractional coordinates put every atom within 0.07 Å of its measured place.", "Measured: volume 19.75 Å³/atom (diffraction)."], "structure": {"cell": {"a": 8.134, "b": 9.073, "c": 8.064, "beta": 106.48}, "sites": [["Hg", "2a", 0, 0, 0], ["Hg", "2c", 0, 0, 0.5], ["Hg", "4e", 0.3856, 0.182, 0.2661], ["C", "4e", 0.3672, 0.5875, 0.5813], ["N", "4e", 0.2663, 0.0096, 0.1031], ["N", "4e", 0.4698, 0.6723, 0.5543], ["Cl", "4e", 0.0146, 0.2486, 0.2463], ["Cl", "4e", 0.3022, 0.0176, 0.5692]], "relaxed_in": "r²SCAN", "before_relaxation": {"source": "a measured one from the Crystallography Open Database", "space_group": "P2_1/c", "cell": {"a": 8.067, "b": 9.07, "c": 7.88, "beta": 106.45}, "sites": [["Hg", "2a", 0, 0, 0], ["Hg", "2c", 0, 0, 0.5], ["Hg", "4e", 0.3907, 0.1782, 0.2663], ["C", "4e", 0.365, 0.586, 0.576], ["N", "4e", 0.266, 0.0103, 0.101], ["N", "4e", 0.465, 0.676, 0.547], ["Cl", "4e", 0.0093, 0.2473, 0.2473], ["Cl", "4e", 0.3009, 0.0217, 0.5761]]}}, "notes_on_the_results": {"notes": ["Through its 2 N and 4 Cl, Hg1 shares edges with 6 Hg, and corners with 6 Hg (Hg–Cl–Hg 110 to 175°). Through its 6 Cl, Hg2 shares edges with 8 Hg, and corners with 6 Hg (Hg–Cl–Hg 137 to 175°). Through its 2 N and 4 Cl, Hg3 shares edges with 4 Hg, and corners with 6 Hg (Hg–Cl–Hg 85 to 137°). That count leaves out C.", "The formation energy is relative to solid Hg, graphite, N₂ molecules and Cl₂ molecules.", "The relaxed crystal is itself among the listed phases, one from the Materials Project, and the Materials Project or the COD lists a sample in its space group.", "No moments survive from a start with parallel spins.", "The band gap is direct, at Γ."]}, "run_times": {"relaxation_and_ground_state": ["r²SCAN single point (28 atoms, 16 k-points, spin-polarised): 19 s on 16 vCPUs (Intel Xeon).", "r²SCAN single point (28 atoms, 12 k-points): 14 s on 4 vCPUs (Intel Xeon).", "r²SCAN relaxation, 2 runs (28 atoms): 20 s (72 k-points, 2 steps) and 35 s (16 k-points, 8 steps) on 16 vCPUs (Intel Xeon).", "r²SCAN single point with band energies (28 atoms, 16 k-points, bands at 95 k-points): 16 s on 16 vCPUs (AMD EPYC).", "r²SCAN single point with band energies (28 atoms, 16 k-points, bands at 7 k-points): 47 s on 4 vCPUs (Intel Xeon).", "r²SCAN+SOC single point with band energies (28 atoms, 12 k-points, bands at 14 k-points): 16 s on 16 vCPUs (AMD EPYC).", "Together these used 32 vCPU-minutes."]}}